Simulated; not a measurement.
{"material": "amorphous SiO₂/largely crystalline HfO₂ with an oxide layer of 75% Ba and 25% Tb", "family": "dipole layers between amorphous silica and largely crystalline hafnia", "design": {"dopant": "Tb", "codopant": "Ba", "share": 75}, "added_cations_1e14_per_cm2": {"Ba": 5.44, "Tb": 1.81}, "method": "Learned potentials made this structure. NEP89 quenched the two films, and PET-MAD relaxed them, and then, with every mass set to 25 u, melted the middle of the stack at 5000 K, held it at 3200 K for 4.5 ps, cooled it to 1400 K in 9 ps and then to 100 K, and relaxed it. r²SCAN in our DFT code at 500 eV (PAW, Γ point, dipole correction) then relaxed it for up to 12 steps, towards 0.12 eV/Å. Atoms tagged 0 stayed where the potentials put them, and those tagged 2 moved as one body. The undoped stacks' and crystalline oxides' values were calculated beforehand in our DFT code, with the same PAW files. A threshold shift is the vacuum step of a blank, which is the same stack with a layer of HfO₂, less this stack's. The learned potential is poor for open 4f shells, so it melted Y in place of Tb, and only the DFT relaxation tells the two apart. There Tb is trivalent, with its 4f electrons held in the core, so their levels are left out of the gap.", "check_against_measurements": "This method missed its check: for six elements, differences between mean shifts were 0.32 V off, where 0.25 was allowed and predicting no change gives 0.44. That supports a large change's direction, and not its size. The other quantities are unchecked. No measured shift was compared for Ba. No measured shift was compared for Tb.", "limits": "There is no silicon channel, gate metal or fixed charge, and the layer was put at the interface by hand. The potentials have no explicit long-range electrostatics. PET-MAD's energies favour large dipoles more than r²SCAN's do, so it probably exaggerates differences between layers. The slab's free faces can set its gap. The melt's height is fixed by an assumed volume for each oxide, which the added thickness mostly repeats.", "note": "This is one small glass. Its step scatters from glass to glass by 0.6 to 1.2 V, depending on the layer, so only the mean of many is a prediction. A state's shares are as our DFT code divides it among the atoms, and another division would give other shares.", "caution": "Some of these results are doubtful; see the notes after them.", "zero_of_the_shifts": "The blank only adds HfO₂ to HfO₂, which should shift nothing, yet its vacuum step lies 0.26 ± 0.05 V from that of the stack with no layer, for an unknown cause. So the zero of these shifts is unsure by about that much, and those from the blank were mostly more negative than the measured ones.", "threshold_shift_of_all_cells_V": {"mean": -1.059, "standard_error": 0.084, "cells": 127, "mean_from_the_stack_with_no_layer": -0.798}, "r2SCAN": {"vacuum_step_hafnia_less_silica_eV": -0.199, "slab_gap_eV": 3.821, "highest_filled_state_shares": {"O": 0.95, "Si": 0.0, "Hf": 0.05, "Ba": 0.0, "Tb": 0.0}, "lowest_empty_state_shares": {"O": 0.59, "Si": 0.1, "Hf": 0.03, "Ba": 0.27, "Tb": 0.02}, "threshold_shift_V": -1.294, "largest_force_left_eV_per_angstrom": 1.402, "dopants": {"Ba": {"effective_coordination_number": 5.47, "oxygen_bond_angstrom": 2.697, "share_of_its_oxygens_on_Si": 0.54, "share_of_its_oxygens_on_Hf": 0.54}, "Tb": {"effective_coordination_number": 5.22, "oxygen_bond_angstrom": 2.285, "share_of_its_oxygens_on_Si": 0.18, "share_of_its_oxygens_on_Hf": 0.73}}, "Si_O_Si_bridges": 44, "oxygens_on_one_Si": 9, "O_O_bonds": 0}, "HSE06_on_that_structure": {"vacuum_step_hafnia_less_silica_eV": -0.303, "slab_gap_eV": 4.83}, "structure_from_the_learned_potentials": {"cell_angstrom": [10.5, 10.5, 30.0], "elements": "O Si Si O O Si Si O O Si O O Si O O O O O Si O O O O O O O O O Si O O Si O O O Si Si O O O Si O O O Si O O Si O O Si Si Si O Si O O O O Si O O Si Si Si O Si Si O O O O Hf Hf O Hf Hf O O O Hf Hf O O O O O O O O O O Hf O O O Hf Hf Hf O O O O O O Hf O Hf O O O O O O O O O Hf Hf Hf O O O Hf O O O Hf O O Hf Hf Hf O O Hf O O Hf O O Hf O Hf Ba O Tb Tb Ba O O O O Ba Ba O O Ba Ba O O", "tags": "10001011111010010011000010101010111011110000100001011100011010100010011012111211221212221212222112122111222112121122222121111112121121222211112211111111111111111", "positions_angstrom": [[10.258, 0.195, 10.026], [2.773, 7.508, 6.308], [5.548, 6.995, 7.113], [3.584, 1.217, 8.054], [2.879, 1.211, 10.676], [3.217, 6.475, 8.819], [10.288, 5.156, 10.822], [1.246, 4.793, 18.571], [4.831, 10.105, 10.095], [5.2, 9.639, 11.652], [8.132, 2.492, 9.548], [2.497, 7.604, 7.908], [3.077, 0.937, 12.286], [8.548, 8.969, 6.151], [0.393, 4.509, 6.887], [9.245, 9.265, 11.906], [6.854, 7.806, 7.625], [10.115, 5.268, 9.25], [4.124, 1.029, 9.601], [5.633, 8.169, 12.094], [9.142, 8.653, 8.721], [6.147, 5.694, 6.351], [2.276, 0.732, 5.921], [8.913, 0.657, 7.688], [1.738, 1.047, 13.172], [10.33, 0.14, 5.543], [3.116, 5.317, 12.824], [8.212, 4.478, 7.594], [8.961, 0.165, 11.008], [4.796, 1.503, 5.771], [9.203, 4.117, 11.499], [2.027, 4.667, 6.841], [2.925, 6.608, 10.411], [8.86, 1.57, 11.795], [5.246, 2.145, 9.993], [0.05, 9.358, 9.141], [5.454, 3.755, 9.816], [3.723, 9.921, 12.435], [6.188, 0.248, 12.4], [0.932, 8.311, 13.016], [6.69, 4.342, 7.052], [7.545, 0.778, 5.427], [4.416, 7.71, 6.156], [2.776, 3.269, 6.431], [5.865, 1.73, 13.086], [5.593, 3.934, 8.194], [2.401, 5.958, 5.873], [9.656, 5.201, 7.703], [9.346, 6.672, 7.092], [6.86, 2.853, 12.417], [8.824, 0.057, 6.156], [2.163, 3.808, 17.587], [0.023, 8.159, 11.716], [0.726, 8.377, 10.258], [1.202, 10.078, 6.248], [2.55, 5.073, 8.329], [4.798, 6.534, 8.473], [9.923, 6.585, 11.598], [4.086, 4.355, 10.491], [6.364, 1.635, 6.184], [6.804, 4.289, 10.562], [6.475, 1.238, 7.766], [7.97, 2.973, 11.139], [3.366, 1.736, 6.538], [7.773, 1.135, 8.75], [0.888, 9.844, 7.839], [2.915, 5.196, 11.257], [8.456, 7.984, 7.416], [6.737, 3.186, 5.939], [1.307, 4.639, 11.15], [7.675, 0.043, 9.981], [1.851, 8.677, 5.655], [4.744, 4.639, 19.702], [4.599, 2.196, 24.147], [4.72, 6.732, 19.468], [7.361, 2.543, 20.754], [4.295, 8.579, 20.324], [2.848, 1.048, 24.571], [1.825, 2.238, 17.515], [6.384, 5.214, 18.351], [2.846, 10.114, 23.044], [6.351, 10.112, 23.042], [0.867, 0.074, 18.751], [4.598, 3.449, 22.565], [9.033, 5.645, 17.932], [6.35, 8.739, 24.512], [9.849, 8.738, 24.523], [8.109, 8.701, 22.56], [4.849, 7.112, 16.198], [2.846, 6.3, 24.572], [6.53, 4.668, 20.898], [4.598, 0.724, 22.756], [9.846, 4.858, 23.048], [8.098, 5.977, 22.752], [6.349, 1.047, 24.57], [2.937, 10.04, 20.982], [8.076, 9.283, 20.3], [4.598, 7.447, 24.144], [1.255, 5.858, 20.337], [1.09, 8.701, 22.56], [8.101, 3.451, 22.563], [8.859, 9.508, 18.422], [0.112, 7.11, 16.344], [7.845, 0.836, 19.881], [1.097, 0.728, 22.755], [2.845, 4.86, 23.05], [4.597, 5.974, 22.757], [1.237, 9.188, 20.232], [8.486, 3.352, 19.464], [6.35, 3.489, 24.518], [9.275, 4.994, 14.613], [8.1, 0.728, 22.752], [1.668, 4.465, 16.118], [2.47, 7.47, 20.642], [1.097, 3.45, 22.568], [2.844, 8.74, 24.512], [6.348, 6.299, 24.571], [8.1, 2.194, 24.146], [6.348, 4.861, 23.047], [8.17, 5.353, 19.73], [4.599, 8.699, 22.56], [2.304, 9.717, 15.934], [3.032, 9.122, 18.72], [5.96, 0.615, 18.715], [9.87, 5.304, 20.896], [9.89, 9.789, 20.971], [7.869, 7.378, 19.56], [8.1, 7.447, 24.143], [9.498, 3.105, 16.726], [9.844, 3.487, 24.522], [9.341, 7.693, 17.741], [2.552, 0.279, 17.604], [1.095, 7.448, 24.144], [2.984, 4.828, 20.79], [9.845, 6.295, 24.572], [9.848, 10.109, 23.046], [9.848, 1.044, 24.573], [1.096, 5.975, 22.756], [6.037, 7.186, 17.738], [6.118, 9.792, 20.888], [5.644, 2.49, 19.711], [10.124, 4.946, 16.367], [2.848, 3.489, 24.523], [1.097, 2.194, 24.15], [6.872, 3.416, 16.452], [7.24, 1.078, 17.318], [0.768, 9.981, 14.52], [9.525, 1.152, 17.81], [1.027, 3.527, 13.667], [6.171, 1.714, 14.636], [5.729, 9.06, 18.572], [9.74, 0.13, 15.776], [4.245, 1.979, 12.803], [3.62, 7.596, 13.786], [2.517, 7.084, 17.28], [4.383, 0.975, 17.647], [3.7, 4.183, 18.001], [7.289, 9.99, 15.304], [7.546, 5.904, 12.829], [7.633, 7.684, 16.636], [0.386, 7.504, 19.255]]}, "structure_after_r2SCAN": {"cell_angstrom": [10.5, 10.5, 30.0], "elements": "O Si Si O O Si Si O O Si O O Si O O O O O Si O O O O O O O O O Si O O Si O O O Si Si O O O Si O O O Si O O Si O O Si Si Si O Si O O O O Si O O Si Si Si O Si Si O O O O Hf Hf O Hf Hf O O O Hf Hf O O O O O O O O O O Hf O O O Hf Hf Hf O O O O O O Hf O Hf O O O O O O O O O Hf Hf Hf O O O Hf O O O Hf O O Hf Hf Hf O O Hf O O Hf O O Hf O Hf Ba O Tb Tb Ba O O O O Ba Ba O O Ba Ba O O", "tags": "10001011111010010011000010101010111011110000100001011100011010100010011012111211221212221212222112122111222112121122222121111112121121222211112211111111111111111", "positions_angstrom": [[10.239, 0.192, 10.025], [2.773, 7.508, 6.308], [5.548, 6.995, 7.113], [3.584, 1.217, 8.054], [2.754, 1.263, 10.587], [3.217, 6.475, 8.819], [10.316, 5.128, 10.833], [1.096, 5.367, 18.209], [4.761, 10.165, 10.046], [5.083, 9.767, 11.615], [8.15, 2.475, 9.554], [2.497, 7.604, 7.908], [2.863, 1.004, 12.212], [8.548, 8.969, 6.151], [0.393, 4.509, 6.887], [9.217, 9.236, 11.873], [6.854, 7.806, 7.625], [10.115, 5.268, 9.25], [4.056, 1.083, 9.607], [5.563, 8.311, 12.004], [9.142, 8.653, 8.721], [6.147, 5.694, 6.351], [2.276, 0.732, 5.921], [8.913, 0.657, 7.688], [1.496, 1.0, 13.043], [10.33, 0.14, 5.543], [3.282, 5.446, 12.758], [8.212, 4.478, 7.594], [8.94, 0.157, 11.004], [4.796, 1.503, 5.771], [9.216, 4.083, 11.486], [2.027, 4.667, 6.841], [2.92, 6.618, 10.399], [8.809, 1.537, 11.838], [5.207, 2.172, 9.994], [0.05, 9.358, 9.141], [5.428, 3.773, 9.806], [3.598, 10.024, 12.353], [6.022, 0.394, 12.384], [0.953, 8.281, 12.913], [6.69, 4.342, 7.052], [7.545, 0.778, 5.427], [4.416, 7.71, 6.156], [2.776, 3.269, 6.431], [5.624, 1.902, 12.966], [5.593, 3.934, 8.194], [2.401, 5.958, 5.873], [9.656, 5.201, 7.703], [9.346, 6.672, 7.092], [6.772, 2.882, 12.318], [8.824, 0.057, 6.156], [1.929, 4.392, 17.159], [-0.004, 8.121, 11.666], [0.73, 8.37, 10.226], [1.202, 10.078, 6.248], [2.55, 5.073, 8.329], [4.798, 6.534, 8.473], [9.892, 6.577, 11.526], [4.092, 4.395, 10.464], [6.364, 1.635, 6.184], [6.823, 4.308, 10.462], [6.475, 1.238, 7.766], [7.946, 3.002, 11.12], [3.366, 1.736, 6.538], [7.773, 1.135, 8.75], [0.888, 9.844, 7.839], [2.948, 5.208, 11.28], [8.456, 7.984, 7.416], [6.737, 3.186, 5.939], [1.346, 4.67, 11.166], [7.658, 0.041, 9.972], [1.851, 8.677, 5.655], [4.544, 5.152, 19.301], [4.411, 2.784, 23.736], [4.535, 7.267, 19.092], [7.189, 3.11, 20.374], [4.103, 9.126, 19.943], [2.66, 1.635, 24.16], [1.576, 2.815, 17.068], [6.227, 5.733, 17.968], [2.658, 10.701, 22.632], [6.163, 10.699, 22.631], [0.668, 0.65, 18.39], [4.41, 4.036, 22.154], [8.921, 6.224, 17.548], [6.163, 9.327, 24.101], [9.661, 9.326, 24.112], [7.922, 9.288, 22.149], [4.645, 7.531, 15.927], [2.658, 6.888, 24.161], [6.36, 5.229, 20.489], [4.411, 1.312, 22.345], [9.658, 5.446, 22.637], [7.91, 6.564, 22.341], [6.162, 1.634, 24.159], [2.756, 10.613, 20.58], [7.884, 9.84, 19.924], [4.41, 8.034, 23.732], [1.073, 6.403, 19.958], [0.902, 9.288, 22.149], [7.913, 4.038, 22.152], [8.646, 10.085, 18.015], [-0.105, 7.917, 15.864], [7.663, 1.395, 19.512], [0.91, 1.315, 22.343], [2.657, 5.447, 22.639], [4.409, 6.561, 22.346], [1.052, 9.757, 19.862], [8.333, 3.885, 19.07], [6.162, 4.076, 24.107], [8.662, 5.561, 14.354], [7.912, 1.315, 22.34], [1.36, 5.04, 15.716], [2.292, 8.028, 20.245], [0.909, 4.037, 22.156], [2.656, 9.327, 24.1], [6.16, 6.886, 24.159], [7.912, 2.782, 23.734], [6.16, 5.448, 22.636], [8.0, 5.897, 19.315], [4.411, 9.286, 22.149], [2.175, 10.142, 15.681], [2.832, 9.69, 18.357], [5.764, 1.164, 18.36], [9.676, 5.867, 20.493], [9.697, 10.367, 20.561], [7.693, 7.935, 19.177], [7.912, 8.034, 23.732], [9.296, 3.68, 16.302], [9.656, 4.074, 24.11], [9.165, 8.281, 17.388], [2.33, 0.845, 17.247], [0.907, 8.035, 23.733], [2.813, 5.388, 20.388], [9.657, 6.882, 24.161], [9.661, 10.696, 22.634], [9.66, 1.631, 24.162], [0.908, 6.563, 22.345], [5.858, 7.707, 17.406], [5.922, 10.364, 20.466], [5.473, 3.063, 19.333], [9.826, 5.527, 15.895], [2.66, 4.077, 24.112], [0.909, 2.781, 23.738], [6.469, 3.944, 16.038], [7.05, 1.658, 16.985], [0.496, 9.901, 14.483], [9.301, 1.777, 17.556], [-0.016, 3.052, 13.823], [5.87, 2.013, 14.514], [5.527, 9.616, 18.157], [9.649, 0.734, 15.414], [4.018, 2.093, 12.664], [3.529, 7.681, 13.614], [2.328, 7.624, 16.995], [4.142, 1.561, 17.395], [3.496, 4.734, 17.567], [7.142, 10.439, 15.077], [7.23, 6.18, 12.32], [7.446, 8.198, 16.307], [0.205, 8.078, 18.864]]}, "notes_on_the_results": {"known_limit": "Where our DFT code holds a lanthanide's 4f shell in the core, it uses pslibrary's PAW files with an added f projector. That projector was set by agreement with VASP, so a repeat in VASP isn't wholly independent. "}, "run_times": ["melt and quench of 2 cells with the learned potential PET-MAD, 64 runs (161 atoms): 2,252 to 5,806 s each on 4 vCPUs (AMD EPYC, Intel Xeon).", "r²SCAN relaxation in our DFT code, 127 runs (161 atoms): 147 to 1,047 s each on 16 vCPUs (AMD EPYC, Intel Xeon).", "HSE06 single point in our DFT code, 4 runs (161 atoms): 501 to 868 s each on 16 vCPUs (AMD EPYC, Intel Xeon)."]}